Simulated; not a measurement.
{"formula": "MoN", "space_group": "P6_3mc", "property": "the elastic constants, and the bulk, shear and Young's moduli, in a hybrid", "method": {"name": "small strains in a hybrid, starting from the crystal as relaxed in HSEsol", "program": "dft", "run_in": "HSEsol", "as_run": ["There are no elastic constants in HSEsol. A strained cell's energy doesn't fit a stress that is linear in the strain, as happens near an instability. That was in r²SCAN at HSEsol's lattice, where the cells are first relaxed, so none was run in HSEsol."], "in_general": "The crystal is strained slightly along each independent direction, in the hybrid that relaxed it and its own magnetic order. Each cell's atoms are relaxed on a coarse k-mesh, and r²SCAN's change of stress on a fine one corrects for that, except in a magnetic or correlated insulator, or where a strain nearly closes r²SCAN's gap. The moduli are Hill's means at 0 K. The DFT code relaxes the crystal and each strained cell's atoms, and gives the stresses. Our own scripts combine them and fit the constants."}, "structure": {"cell": {"a": 5.657, "c": 5.576}, "sites": [["Mo", "2a", 0, 0, 0], ["Mo", "6c", 0.4861, 0.5139, 0.0044], ["N", "2b", "1/3", "2/3", 0.731], ["N", "6c", 0.1668, 0.8332, 0.2601]], "relaxed_in": "HSEsol", "starting_structure": "a measured one from the Crystallography Open Database"}, "values": {"bulk_modulus_in_GPa": null, "shear_modulus_in_GPa": null, "Young's_modulus_in_GPa": null}, "notes_on_the_results": {"notes": ["There are no elastic constants in HSEsol. A strained cell's energy doesn't fit a stress that is linear in the strain, as happens near an instability. That was in r²SCAN at HSEsol's lattice, where the cells are first relaxed, so none was run in HSEsol."]}, "run_times": {"this_calculation": ["r²SCAN relaxation in a fixed cell for the elastic constants, 5 runs (16 atoms, 1,100 k-points): from 35 s (5 steps) to 5.7 min (14 steps) on 16 vCPUs, summing to 12 min."]}}